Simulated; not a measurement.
{"formula": "C38H20N4O2", "space_group": "P-1", "property": "band gap", "method": {"name": "HSE06, without phonons or spin–orbit coupling, but for the values that name the coupling", "program": "dft", "known_error": ""}, "notes": ["Coordinates of k are in the reciprocal axes of the conventional cell."], "structure": {"cell": {"a": 7.051, "b": 9.464, "c": 10.428, "alpha": 111.11, "beta": 104.93, "gamma": 91.24}, "sites": [["C", "2i", 0.0165, 0.0859, 0.3029], ["C", "2i", 0.0425, 0.3476, 0.4726], ["C", "2i", 0.0648, 0.6116, 0.6415], ["C", "2i", 0.0843, 0.195, 0.445], ["C", "2i", 0.0864, 0.8742, 0.8071], ["C", "2i", 0.1077, 0.4594, 0.6141], ["C", "2i", 0.1298, 0.723, 0.7827], ["C", "2i", 0.1926, 0.1582, 0.5615], ["C", "2i", 0.2136, 0.4187, 0.7284], ["C", "2i", 0.234, 0.6792, 0.8953], ["C", "2i", 0.2378, 0.7016, 0.2757], ["C", "2i", 0.2544, 0.2657, 0.6982], ["C", "2i", 0.2632, 0.2694, 0.0985], ["C", "2i", 0.2724, 0.5316, 0.8691], ["C", "2i", 0.3796, 0.2618, 0.2277], ["C", "2i", 0.3927, 0.5348, 0.3831], ["C", "2i", 0.4305, 0.1143, 0.2143], ["C", "2i", 0.4394, 0.3806, 0.3621], ["C", "2i", 0.452, 0.6477, 0.5165], ["H", "2i", 0.046, 0.9688, 0.2809], ["H", "2i", 0.137, 0.9595, 0.9152], ["H", "2i", 0.1406, 0.686, 0.1708], ["H", "2i", 0.1577, 0.7436, 0.356], ["H", "2i", 0.2249, 0.0417, 0.5409], ["H", "2i", 0.282, 0.7651, 1.0033], ["H", "2i", 0.3333, 0.2339, 0.7855], ["H", "2i", 0.3463, 0.4982, 0.9566], ["H", "2i", 0.3704, 0.7804, 0.3027], ["H", "2i", 0.4185, 0.7625, 0.5316], ["O", "2i", 0.2907, 0.5531, 0.265], ["N", "2i", 0.1646, 0.2601, 0.9873], ["N", "2i", 0.4735, 0.9943, 0.2056]], "relaxed_in": "r²SCAN+rVV10", "starting_structure": "a measured one from the Crystallography Open Database"}, "values": {"band_gap_eV": 1.29, "gap_type": "indirect, but nearly direct", "valence_top_at": "Γ", "conduction_bottom_at": "zone-boundary point k = (0, 0.5, −0.5)", "least_direct_gap_eV": 1.31, "least_direct_gap_at": "zone-boundary point k = (0, 0.5, −0.5)", "band_gap_with_spin_orbit_eV": 1.29}, "ground_state": {"method": "r²SCAN+rVV10", "program": "dft", "energy_above_hull_meV_per_atom": 250, "band_gap_eV": 0.91, "magnetic_order": "none"}, "notes_on_the_results": {"notes": ["Spin–orbit coupling doesn't change the gap in r²SCAN on this structure, and so is taken not to change HSE06's."]}, "run_times": {"this_property": ["HSE06 single point with band energies (64 atoms, 16 k-points, bands at 4 k-points): 29 s on 32 vCPUs (AMD EPYC).", "r²SCAN single point, 2 runs (64 atoms): 11 s (16 k-points) and 22 s (80 k-points) on 16 vCPUs.", "r²SCAN single point with band energies, 2 runs (64 atoms, 45 k-points): 27 s (bands at 54 k-points) and 43 s (bands at 150 k-points) on 16 vCPUs (AMD EPYC).", "r²SCAN+SOC single point with band energies (64 atoms, 36 k-points, with a search for the band edges over many further k-points): 36 s on 16 vCPUs (AMD EPYC).", "Together these used 53 vCPU-minutes.", "Of these, the runs added for a study of the band edges with spin–orbit coupling (methods run: r²SCAN, r²SCAN+SOC) used 37 vCPU-minutes.", "A calculation may also rest on runs that weren't added for it."]}}